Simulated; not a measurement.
{"material": "Si₀.₇₁₈₇₅Ge₀.₂₈₁₂₅/Si on Si(001)", "family": "junctions of silicon, germanium and tin", "design": {"substrate": "Si", "face": "001", "first": "Si0.71875Ge0.28125", "second": "Si"}, "junction": "Si₀.₇₁₈₇₅Ge₀.₂₈₁₂₅/Si on Si(001)", "substrate": "Si", "face": "001", "method": "VASP. Each layer is strained to the substrate's lattice and relaxed in r²SCAN+rVV10. Its band edges are HSE06's, plus the shift that spin–orbit coupling gives the valence edge in r²SCAN. A superlattice of the two, relaxed in r²SCAN, lines them up. An alloy's conduction edge is the centre of its lowest unfolded valley. Its valence edge comes from the centre of its cell's three top levels, split again by the standard three-band formula, with its parents' calculated splitting under this strain and the cell's own strength of spin–orbit coupling.", "check_against_measurements": {"summary": "Against 19 measured junctions on (001), the barrier for holes missed by 0.10 eV on average, which passed narrowly. Most were measured by only one laboratory each, 17 have pure silicon as one side, and only three differ in tin, by up to 10%. The four barriers for electrons all join silicon to alloys with at most 35% germanium, so those in germanium-rich or tin alloys are unchecked, as are junctions of germanium with its tin alloys, the (110) face and the gaps.", "properties": {"barrier for holes": {"bar": "met", "least_change_taken_as_resolved": "0.2 eV"}, "barrier for electrons": {"bar": "missed, with only four measured junctions against the six needed, though those were 0.05 eV off on average", "least_change_taken_as_resolved": "0.2 eV"}}}, "limits": "The atoms are at rest and the interfaces abrupt. Each layer is taken as coherent and uniform, whether or not it could be grown so. This method's gaps are mostly too small, by up to about 0.3 eV in cubic III–V compounds, 0.5 in cubic II–VI ones and 0.9 in ZnO, so it can close a narrow gap that is really open. Against the centre of the top levels in cells of 256 atoms, in r²SCAN without spin–orbit coupling, an alloy's valence edge was mostly within 0.04 eV, but up to 0.12 too low in alloys of very unlike anions, whose highest, partly localised level lay up to 0.18 above it. The small cell also mixes the valleys, so the conduction edge can lie 0.3 eV above the cell's lowest level, and is then uncertain by about 0.1.", "definition": "A barrier is the step in energy that a carrier meets in passing from the first layer into the second, as the mean of the superlattice's two interfaces. For electrons it is the second layer's conduction edge less the first's, and for holes the first layer's valence edge less the second's.", "barriers_eV": {"HSE06": {"electrons": -0.089, "holes": 0.27}, "HSE06 with spin–orbit coupling": {"electrons": -0.089, "holes": 0.297}}, "alignment_as_calculated": "of type II, with electrons in the second layer and holes in the first, whose edges lie 0.83 eV apart, though its smaller barrier is near enough to zero for the method's error to change the type", "first_layer": {"material": "Si0.71875Ge0.28125", "cell": "one special quasirandom structure of 32 atoms", "unstrained_a_by_Vegards_law_A": 5.493, "mean_strain_in_plane_percent": -1.11, "strain_along_growth_axis_percent": 0.62, "mean_tensile_stress_in_plane_GPa": -1.8, "mean_bond_lengths_A": {"Ge–Ge": 2.413, "Si–Ge": 2.383, "Si–Si": 2.345}, "band_gap_eV": {"HSE06": 0.957, "HSE06 with spin–orbit coupling": 0.915}, "HSE06_valleys_above_conduction_edge_eV": {"Δ": [0.0, 0.0, 0.14], "X": [0.11, 0.12, 0.22], "L": [0.84, 0.84, 0.83, 0.84], "Γ": [2.12]}, "splitting_of_top_two_valence_bands_from_its_parents_under_this_strain_eV": 0.059, "small_cells_own_highest_level_above_the_valence_edge_eV": -0.001, "structure_before_relaxing": {"cell_A": [[7.682, 0.0, 0.0], [0.0, 7.682, 0.0], [0.0, 0.0, 11.102]], "symbols": ["Si", "Si", "Si", "Si", "Ge", "Si", "Si", "Ge", "Si", "Si", "Si", "Si", "Si", "Ge", "Si", "Si", "Ge", "Si", "Si", "Si", "Ge", "Ge", "Ge", "Si", "Si", "Si", "Ge", "Si", "Si", "Si", "Ge", "Si"], "positions_A": [[0.0, 0.0, 0.694], [1.92, 0.0, 2.082], [1.92, 1.92, 3.469], [0.0, 1.92, 4.857], [0.0, 0.0, 6.245], [1.92, 0.0, 7.633], [1.92, 1.92, 9.02], [0.0, 1.92, 10.408], [0.0, 3.841, 0.694], [1.92, 3.841, 2.082], [1.92, 5.762, 3.469], [0.0, 5.762, 4.857], [0.0, 3.841, 6.245], [1.92, 3.841, 7.633], [1.92, 5.762, 9.02], [0.0, 5.762, 10.408], [3.841, 0.0, 0.694], [5.762, 0.0, 2.082], [5.762, 1.92, 3.469], [3.841, 1.92, 4.857], [3.841, 0.0, 6.245], [5.762, 0.0, 7.633], [5.762, 1.92, 9.02], [3.841, 1.92, 10.408], [3.841, 3.841, 0.694], [5.762, 3.841, 2.082], [5.762, 5.762, 3.469], [3.841, 5.762, 4.857], [3.841, 3.841, 6.245], [5.762, 3.841, 7.633], [5.762, 5.762, 9.02], [3.841, 5.762, 10.408]]}, "structure_after_relaxing": {"cell_A": [[7.682, 0.0, 0.0], [0.0, 7.682, 0.0], [0.0, 0.0, 11.054]], "symbols": ["Si", "Si", "Si", "Si", "Ge", "Si", "Si", "Ge", "Si", "Si", "Si", "Si", "Si", "Ge", "Si", "Si", "Ge", "Si", "Si", "Si", "Ge", "Ge", "Ge", "Si", "Si", "Si", "Ge", "Si", "Si", "Si", "Ge", "Si"], "positions_A": [[0.007, -0.021, 0.724], [1.901, -0.003, 2.109], [1.917, 1.935, 3.444], [0.004, 1.948, 4.805], [0.039, 0.004, 6.192], [1.925, -0.0, 7.642], [1.941, 1.909, 8.986], [0.03, 1.923, 10.395], [0.013, 3.861, 0.721], [1.923, 3.844, 2.078], [1.92, 5.747, 3.449], [0.027, 5.734, 4.826], [-0.011, 3.838, 6.192], [1.921, 3.841, 7.594], [1.917, 5.773, 9.008], [0.024, 5.757, 10.4], [3.834, 0.003, 0.701], [5.781, 0.02, 2.078], [5.765, 1.928, 3.442], [3.837, 1.945, 4.799], [3.803, -0.0, 6.186], [5.758, -0.005, 7.594], [5.74, 1.959, 8.985], [3.813, 1.948, 10.373], [3.826, 3.839, 0.7], [5.758, 3.822, 2.047], [5.761, 5.755, 3.449], [3.814, 5.737, 4.82], [3.853, 3.841, 6.186], [5.762, 3.846, 7.546], [5.765, 5.723, 9.008], [3.817, 5.735, 10.378]]}}, "second_layer": {"material": "Si", "cell": "four atoms", "unstrained_a_by_Vegards_law_A": 5.432, "mean_strain_in_plane_percent": 0.0, "strain_along_growth_axis_percent": 0.0, "mean_tensile_stress_in_plane_GPa": 0.0, "mean_bond_lengths_A": {"Si–Si": 2.352}, "band_gap_eV": {"HSE06": 1.138, "HSE06 with spin–orbit coupling": 1.123}, "HSE06_valleys_above_conduction_edge_eV": {"Δ": [-0.0, -0.0, 0.0], "X": [0.15, 0.15, 0.15], "L": [1.1, 1.1, 1.1, 1.1], "Γ": [2.18]}, "r2SCAN_splitting_of_top_two_valence_bands_eV": 0.0, "structure_before_relaxing": {"cell_A": [[3.841, 0.0, 0.0], [0.0, 3.841, 0.0], [0.0, 0.0, 5.432]], "symbols": ["Si", "Si", "Si", "Si"], "positions_A": [[0.0, 0.0, 0.679], [1.92, 0.0, 2.037], [1.92, 1.92, 3.395], [0.0, 1.92, 4.753]]}, "structure_after_relaxing": {"cell_A": [[3.841, 0.0, 0.0], [0.0, 3.841, 0.0], [0.0, 0.0, 5.432]], "symbols": ["Si", "Si", "Si", "Si"], "positions_A": [[0.0, 0.0, 0.679], [1.92, 0.0, 2.037], [1.92, 1.92, 3.395], [0.0, 1.92, 4.753]]}}, "superlattice_before_relaxing": {"cell_A": [[7.682, 0.0, 0.0], [0.0, 7.682, 0.0], [0.0, 0.0, 32.876]], "symbols": ["Si", "Si", "Si", "Si", "Ge", "Si", "Si", "Ge", "Si", "Si", "Si", "Si", "Si", "Ge", "Si", "Si", "Ge", "Si", "Si", "Si", "Ge", "Ge", "Ge", "Si", "Si", "Si", "Ge", "Si", "Si", "Si", "Ge", "Si", "Si", "Si", "Si", "Si", "Si", "Si", "Si", "Si", "Ge", "Si", "Si", "Si", "Si", "Si", "Ge", "Si", "Si", "Si", "Si", "Si", "Si", "Si", "Si", "Si", "Si", "Si", "Si", "Si", "Si", "Si", "Si", "Si", "Si", "Si", "Si", "Si", "Si", "Si", "Si", "Si", "Si", "Si", "Si", "Si", "Si", "Si", "Si", "Si", "Si", "Si", "Si", "Si", "Si", "Si", "Si", "Si", "Si", "Si", "Si", "Si", "Si", "Si", "Si", "Si"], "positions_A": [[0.007, 7.661, 0.724], [1.901, 7.679, 2.109], [1.917, 1.935, 3.444], [0.004, 1.948, 4.805], [0.039, 0.004, 6.192], [1.925, 7.682, 7.642], [1.941, 1.909, 8.986], [0.03, 1.923, 10.395], [0.013, 3.861, 0.721], [1.923, 3.844, 2.078], [1.92, 5.747, 3.449], [0.027, 5.734, 4.826], [7.671, 3.838, 6.192], [1.921, 3.841, 7.594], [1.917, 5.773, 9.008], [0.024, 5.757, 10.4], [3.834, 0.003, 0.701], [5.781, 0.02, 2.078], [5.765, 1.928, 3.442], [3.837, 1.945, 4.799], [3.803, 7.682, 6.186], [5.758, 7.677, 7.594], [5.74, 1.959, 8.985], [3.813, 1.948, 10.373], [3.826, 3.839, 0.7], [5.758, 3.822, 2.047], [5.761, 5.755, 3.449], [3.814, 5.737, 4.82], [3.853, 3.841, 6.186], [5.762, 3.846, 7.546], [5.765, 5.723, 9.008], [3.817, 5.735, 10.378], [0.007, 7.661, 11.777], [1.901, 7.679, 13.162], [1.917, 1.935, 14.497], [0.004, 1.948, 15.859], [0.013, 3.861, 11.775], [1.923, 3.844, 13.131], [1.92, 5.747, 14.503], [0.027, 5.734, 15.879], [3.834, 0.003, 11.755], [5.781, 0.02, 13.132], [5.765, 1.928, 14.496], [3.837, 1.945, 15.853], [3.826, 3.839, 11.754], [5.758, 3.822, 13.101], [5.761, 5.755, 14.503], [3.814, 5.737, 15.874], [0.0, 0.0, 17.259], [1.92, 0.0, 18.617], [1.92, 1.92, 19.975], [0.0, 1.92, 21.333], [0.0, 0.0, 22.691], [1.92, 0.0, 24.049], [1.92, 1.92, 25.407], [0.0, 1.92, 26.765], [0.0, 0.0, 28.123], [1.92, 0.0, 29.481], [1.92, 1.92, 30.839], [0.0, 1.92, 32.197], [0.0, 3.841, 17.259], [1.92, 3.841, 18.617], [1.92, 5.762, 19.975], [0.0, 5.762, 21.333], [0.0, 3.841, 22.691], [1.92, 3.841, 24.049], [1.92, 5.762, 25.407], [0.0, 5.762, 26.765], [0.0, 3.841, 28.123], [1.92, 3.841, 29.481], [1.92, 5.762, 30.839], [0.0, 5.762, 32.197], [3.841, 0.0, 17.259], [5.762, 0.0, 18.617], [5.762, 1.92, 19.975], [3.841, 1.92, 21.333], [3.841, 0.0, 22.691], [5.762, 0.0, 24.049], [5.762, 1.92, 25.407], [3.841, 1.92, 26.765], [3.841, 0.0, 28.123], [5.762, 0.0, 29.481], [5.762, 1.92, 30.839], [3.841, 1.92, 32.197], [3.841, 3.841, 17.259], [5.762, 3.841, 18.617], [5.762, 5.762, 19.975], [3.841, 5.762, 21.333], [3.841, 3.841, 22.691], [5.762, 3.841, 24.049], [5.762, 5.762, 25.407], [3.841, 5.762, 26.765], [3.841, 3.841, 28.123], [5.762, 3.841, 29.481], [5.762, 5.762, 30.839], [3.841, 5.762, 32.197]]}, "superlattice_after_relaxing": {"cell_A": [[7.682, 0.0, 0.0], [0.0, 7.682, 0.0], [0.0, 0.0, 32.876]], "symbols": ["Si", "Si", "Si", "Si", "Ge", "Si", "Si", "Ge", "Si", "Si", "Si", "Si", "Si", "Ge", "Si", "Si", "Ge", "Si", "Si", "Si", "Ge", "Ge", "Ge", "Si", "Si", "Si", "Ge", "Si", "Si", "Si", "Ge", "Si", "Si", "Si", "Si", "Si", "Si", "Si", "Si", "Si", "Ge", "Si", "Si", "Si", "Si", "Si", "Ge", "Si", "Si", "Si", "Si", "Si", "Si", "Si", "Si", "Si", "Si", "Si", "Si", "Si", "Si", "Si", "Si", "Si", "Si", "Si", "Si", "Si", "Si", "Si", "Si", "Si", "Si", "Si", "Si", "Si", "Si", "Si", "Si", "Si", "Si", "Si", "Si", "Si", "Si", "Si", "Si", "Si", "Si", "Si", "Si", "Si", "Si", "Si", "Si", "Si"], "positions_A": [[0.005, 7.688, 0.704], [1.896, 7.684, 2.099], [1.917, 1.939, 3.435], [0.007, 1.95, 4.804], [0.042, 0.003, 6.192], [1.926, 7.681, 7.647], [1.942, 1.91, 8.992], [0.031, 1.926, 10.405], [0.0, 3.835, 0.69], [1.919, 3.839, 2.049], [1.915, 5.742, 3.43], [0.031, 5.732, 4.822], [7.672, 3.838, 6.192], [1.922, 3.842, 7.596], [1.918, 5.772, 9.015], [0.026, 5.755, 10.409], [3.836, 0.005, 0.704], [5.786, 0.026, 2.075], [5.766, 1.928, 3.446], [3.834, 1.946, 4.797], [3.8, 7.68, 6.183], [5.758, 7.677, 7.595], [5.74, 1.962, 8.99], [3.812, 1.951, 10.382], [3.841, 3.836, 0.69], [5.763, 3.816, 2.047], [5.768, 5.756, 3.442], [3.81, 5.736, 4.806], [3.852, 3.843, 6.182], [5.762, 3.847, 7.545], [5.765, 5.72, 9.014], [3.816, 5.732, 10.387], [0.006, 7.66, 11.784], [1.901, 7.677, 13.168], [1.916, 1.921, 14.518], [-0.003, 1.925, 15.879], [0.018, 3.863, 11.794], [1.924, 3.845, 13.164], [1.922, 5.761, 14.53], [0.021, 5.757, 15.903], [3.835, 0.003, 11.761], [5.781, 0.019, 13.14], [5.766, 1.926, 14.504], [3.843, 1.919, 15.87], [3.822, 3.839, 11.771], [5.757, 3.823, 13.114], [5.759, 5.757, 14.517], [3.819, 5.763, 15.906], [0.001, 0.005, 17.244], [1.92, 0.007, 18.608], [1.92, 1.92, 19.975], [-0.002, 1.92, 21.329], [-0.001, -0.001, 22.686], [1.921, -0.0, 24.044], [1.921, 1.92, 25.405], [-0.0, 1.919, 26.763], [-0.001, -0.001, 28.125], [1.92, -0.003, 29.485], [1.916, 1.923, 30.835], [0.004, 1.918, 32.207], [0.003, 3.836, 17.253], [1.922, 3.834, 18.612], [1.921, 5.762, 19.962], [-0.0, 5.762, 21.323], [-0.001, 3.842, 22.686], [1.92, 3.841, 24.045], [1.921, 5.762, 25.405], [-0.001, 5.763, 26.762], [-0.001, 3.842, 28.117], [1.915, 3.844, 29.479], [1.916, 5.759, 30.848], [-0.001, 5.764, 32.217], [3.839, 0.008, 17.247], [5.762, 0.001, 18.604], [5.761, 1.92, 19.966], [3.843, 1.92, 21.328], [3.841, -0.001, 22.685], [5.76, -0.001, 24.045], [5.76, 1.92, 25.405], [3.841, 1.921, 26.767], [3.841, -0.001, 28.126], [5.762, -0.001, 29.486], [5.766, 1.922, 30.844], [3.836, 1.942, 32.185], [3.838, 3.833, 17.245], [5.76, 3.84, 18.605], [5.76, 5.762, 19.963], [3.84, 5.762, 21.324], [3.841, 3.842, 22.685], [5.761, 3.842, 24.046], [5.76, 5.762, 25.405], [3.841, 5.761, 26.766], [3.842, 3.842, 28.127], [5.767, 3.841, 29.483], [5.766, 5.76, 30.846], [3.842, 5.74, 32.195]]}, "run_times": ["r²SCAN+rVV10 relaxation of a strained layer in VASP, 2 runs (4 to 32 atoms): 43 to 1,381 s each on 16 vCPUs (AMD EPYC).", "r²SCAN and HSE06 levels of a strained layer in VASP, 2 runs (4 to 32 atoms): 32 to 746 s each on 16 vCPUs (AMD EPYC, Intel Xeon).", "r²SCAN levels of a strained layer, without and with spin–orbit coupling, in VASP, 2 runs (4 to 32 atoms): 29 to 443 s each on 16 vCPUs (AMD EPYC, Intel Xeon).", "r²SCAN relaxation of the superlattice in VASP (96 atoms): 316 s on 60 vCPUs (AMD EPYC)."]}